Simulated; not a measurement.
{"what": "The passage of one V atom through monolayer 1H-MoTe₂ with two Te vacancies, one in each face and as close as they can be.", "series": ["Metals through monolayer 1H-MoTe₂ with two Te vacancies, one in each face and as close as they can be (the metal changes)", "V through openings in monolayer 1H-MoTe₂ (the opening changes)", "V through sheets with two chalcogen vacancies, one in each face and as close as they can be (the sheet changes)"], "method": "Plane-wave PAW DFT in our DFT code, with a smooth cutoff about 450 eV, Gaussian smearing of 0.01 eV, a dipole correction and a search for lower electronic states at each minimum and top. Structures, and every value that names no other method, are from r²SCAN+rVV10 on Γ alone, at its own lattice constant. The values of HSE06+rVV10, rev-vdW-DF2, RPBE are single points at those structures, and not their own minima or saddles. HSE06's rVV10 has our DFT code's own fitted damping. RPBE has no dispersion. Each value under energies includes the change that r²SCAN+rVV10 gave on a Γ-centred 3×3 k-mesh. The periodic cell is neutral, with one guest, and the sheet free-standing, with no substrate, metal film or field. Energies are static, with no zero-point or thermal terms, and with collinear spin and no spin–orbit coupling.", "search": "The learned potential PET-MAD-S 1.6 proposed the structures: it dropped the atom on up to ten spots of each face (or of one, where they're alike) and put it at 16 random places in the sheet, all within 2.6 Å of the defect's middle, and relaxed 14 ways through, of which 3 had their minima relaxed in DFT. The minima and tops given here were then relaxed in r²SCAN+rVV10, with every atom free and the cell fixed, the tops by a climbing elastic band. The atom was also dropped into the widest channel in r²SCAN+rVV10 itself. The path is the lowest over all those hops, which may be joined through copies by symmetry. Hops that looked far lower than the highest weren't climbed. No path was tried on which the atom stays behind in place of one of the sheet's, so a lower route may exist. The landings and the path were chosen on the coarser k-mesh. In choosing the deepest minimum, two more within 0.15 eV of the lowest were also compared on the finer one.", "lab_check": "The barriers are unchecked, as we found no measured one for a metal's passage through a known opening. Against related measurements, mostly on supported sheets or bulk crystals, r²SCAN+rVV10 missed two of our marks. Taking a top under the free atom's energy plus 0.3 eV as passable, it gave 4 of 5 reported outcomes (3 of them inferred with DFT's help), but not the only one that was blocked, Au at bilayer silica. For K on graphene it gave a binding 46% (0.46 eV) stronger, and a height just over 7% lower, than those on graphite, against marks of 25% and 7%. It met our marks on 6 bond lengths in graphene's holes (1.2% off on average; 4 are EXAFS fits of N-doped carbon powders) and on adatoms' sites and magnetism (5 of 6 right, but not Co's site).", "known_errors": "The search can miss a lower path or minimum. A second one, with other random starts and twice the effort, moved 5 of 58 random cases' barriers by over 0.1 eV: one down by 0.4 eV (53%), and four up by 8 to 14%. Another learned potential led DFT to a barrier over 0.1 eV lower in 2 of 27 (by 4 to 5%), and to such a deeper minimum in 1 of 28 (by 7% of its binding). Cells about twice as large moved 10 barriers by 0.05 eV on average (1.5% of their mean, but 45% of the smallest), and their binding energies by up to 7%, though the cases that depend most on the k-mesh weren't among them. In 4 cases VASP, on the same structures, differed by up to 0.02 eV in the barrier (at most 8%) and up to 0.13 eV in the binding energy (29% of that one).", "definitions": "A minimum counts if the guest has pulled none of the sheet's atoms from its place and lies within 3.4 Å of the defect's axis, or else only where no other was found. A landing is the lowest such one that an atom dropped from that side relaxed into, which can lie within the sheet, or at which the proposed paths stopped at over 2.3 Å from the middle on that side, if the way from there has the same top. A barrier is the path's top over that landing, so it leaves out the energy to get away again afterwards. The binding energy is the free atom's and the empty sheet's, less that of the deepest minimum that counts, which needn't lie on the path. A height is over the sheet's middle plane, as that lies about the atom. The solid metal is bcc V.", "empty_sheet": {"cell": "Mo21Te40", "unstrained_lattice_constant_A": 3.54, "faces_are_alike": true, "widest_straight_channel_radius_to_the_nuclei_A": 1.87, "cell_moment_muB": {"r²SCAN+rVV10": 0.0, "HSE06+rVV10": 0.0, "rev-vdW-DF2": 0.0, "RPBE": 0.0}, "highest_filled_and_lowest_empty_level_from_the_upper_vacuum_eV": {"r²SCAN+rVV10": [-5.1, -4.03], "HSE06+rVV10": [-5.35, -3.89]}, "about": "This is the lowest form that was found from starts near the plain cut. One whose atoms have hopped to other sites could be lower.", "largest_move_as_the_opening_relaxed_A": 0.45}, "free_atom_moment_muB": {"r²SCAN+rVV10": 5.0, "HSE06+rVV10": 5.0, "rev-vdW-DF2": 5.0, "RPBE": 5.0}, "outcome": "In r²SCAN+rVV10 the opening holds the atom 2.1 eV more tightly than the perfect sheet does, so getting away costs more than passing.", "energies": {"barrier_from_above_eV": {"r²SCAN+rVV10": 0.78, "HSE06+rVV10": 0.6, "rev-vdW-DF2": 0.92, "RPBE": 0.87}, "binding_energy_eV": {"r²SCAN+rVV10": 3.96, "HSE06+rVV10": 3.59, "rev-vdW-DF2": 4.53, "RPBE": 3.75}, "top_over_the_free_atom_eV": {"r²SCAN+rVV10": -3.18, "HSE06+rVV10": -3.0, "rev-vdW-DF2": -3.61, "RPBE": -2.88}, "deepest_minimum_over_the_solid_metal_eV": {"r²SCAN+rVV10": 0.95}, "top_over_the_solid_metal_eV": {"r²SCAN+rVV10": 1.74}, "deepest_minimum_over_an_adatom_on_the_perfect_sheet_eV": {"r²SCAN+rVV10": -2.11, "HSE06+rVV10": -1.95, "rev-vdW-DF2": -2.52, "RPBE": -2.28}, "top_over_an_adatom_on_the_perfect_sheet_eV": {"r²SCAN+rVV10": -1.33, "HSE06+rVV10": -1.35, "rev-vdW-DF2": -1.6, "RPBE": -1.41}}, "agreement": {"barrier_from_above": "The 4 functionals span 0.32 eV (41% of r²SCAN+rVV10's value), and agree on the sign.", "binding_energy": "The 4 functionals span 0.94 eV (24% of r²SCAN+rVV10's value), and agree on the sign.", "top_over_the_free_atom": "The 4 functionals span 0.73 eV (23% of r²SCAN+rVV10's value), and agree on the sign."}, "rates": {"about": "log₁₀ of the passages a second of an atom at the upper landing, by Arrhenius's law with an assumed, and not calculated, attempt frequency of 10¹³ per second. It leaves out getting away on the far side, and the atom's leaving by easier ways.", "at_100_C": {"r²SCAN+rVV10": 2.5, "HSE06+rVV10": 4.9, "rev-vdW-DF2": 0.6, "RPBE": 1.2, "spread_in_decades": 4.3}, "at_400_C": {"r²SCAN+rVV10": 7.2, "HSE06+rVV10": 8.5, "rev-vdW-DF2": 6.1, "RPBE": 6.5, "spread_in_decades": 2.4}}, "landing_from_above": {"height_A": 1.52, "nearest_neighbours_A": {"Mo": [2.38, 2.38, 2.38]}, "guest_hirshfeld_moment_muB": 0.07, "guest_bader_charge_e": 0.64, "sheet_bonds_opened": ["Mo–Mo from 2.76 to 3.38 Å"], "largest_move_of_a_sheet_atom_A": 0.31, "cell_moment_muB": {"r²SCAN+rVV10": 1.0, "HSE06+rVV10": 1.0, "rev-vdW-DF2": 1.0, "RPBE": 1.0}, "highest_filled_and_lowest_empty_level_from_the_upper_vacuum_eV": {"r²SCAN+rVV10": [-4.6, -4.05], "HSE06+rVV10": [-5.02, -3.98]}}, "top_of_the_path": {"height_A": 1.75, "nearest_neighbours_A": {"Mo": [2.32, 2.57, 3.08], "Te": [2.73, 2.94, 3.09]}, "guest_hirshfeld_moment_muB": 2.06, "guest_bader_charge_e": 0.74, "sheet_bonds_opened": ["Mo–Te from 2.76 to 3.45 Å"], "largest_move_of_a_sheet_atom_A": 0.4, "cell_moment_muB": {"r²SCAN+rVV10": 1.0, "HSE06+rVV10": 1.0, "rev-vdW-DF2": 1.0, "RPBE": 1.0}, "highest_filled_and_lowest_empty_level_from_the_upper_vacuum_eV": {"r²SCAN+rVV10": [-4.88, -4.46], "HSE06+rVV10": [-5.27, -4.27]}, "energy_of_bending_the_sheet_alone_eV": 1.44}, "path": {"about": "From above to below, in r²SCAN+rVV10, without the finer mesh. Energies count from the landing from above, and the images' include the smearing's entropy.", "steps": [{"minimum_eV": 0.0, "height_A": 1.52, "nearest_neighbours_A": {"Mo": [2.38, 2.38, 2.38]}}, {"hop": "a copy of another by symmetry", "top_eV": 0.71, "images_height_A": [1.53, 1.58, 1.75, 1.37, 0.89, 0.41, 0.21, 0.0], "images_eV": [0.0, 0.1, 0.71, 0.69, 0.28, 0.14, 0.11, 0.23], "images_cell_moment_muB": [1.0, 1.0, 1.0, 1.0, 1.0, 1.0, 1.0, 1.0], "its_dips_relaxed": [{"minimum_eV": -0.02, "height_A": -0.0, "nearest_neighbours_A": {"Mo": [2.38, 2.54, 2.6, 2.96], "Te": [2.71, 2.71, 2.73, 2.73]}}]}, {"minimum_eV": 0.23, "height_A": -0.0, "nearest_neighbours_A": {"Mo": [2.13, 2.54, 2.97, 2.98], "Te": [2.71, 2.71, 3.04, 3.05]}}, {"hop": "climbed", "top_eV": 0.71, "images_height_A": [-0.0, -0.21, -0.41, -0.89, -1.37, -1.75, -1.58, -1.53], "images_eV": [0.23, 0.11, 0.14, 0.28, 0.69, 0.71, 0.1, 0.0], "images_cell_moment_muB": [1.0, 1.0, 1.0, 1.0, 1.0, 1.0, 1.0, 1.0], "its_dips_relaxed": [{"minimum_eV": -0.02, "height_A": 0.0, "nearest_neighbours_A": {"Mo": [2.38, 2.54, 2.6, 2.96], "Te": [2.71, 2.71, 2.73, 2.73]}}]}, {"minimum_eV": 0.0, "height_A": -1.52, "nearest_neighbours_A": {"Mo": [2.38, 2.38, 2.38]}}], "crosses_this_far_from_the_axis_A": 1.4, "higher_paths_tops_eV": [0.82, 0.82]}, "structures": {"about": "Cartesian positions in Å, from r²SCAN+rVV10, of the guest and of 24 of the sheet's atoms about its way.", "cell": [[15.928, 3.065, 0.0], [-10.619, 12.261, 0.0], [0.0, 0.0, 18.0]], "empty": ["Mo -1.38 0.81 0.00", "Mo -3.51 4.02 0.00", "Te -1.70 2.90 1.77", "Te -1.70 2.90 -1.77", "Mo 3.48 -2.01 0.00", "Mo 1.39 0.79 0.00", "Te 3.36 0.02 1.77", "Te 3.36 0.02 -1.77", "Mo 0.00 4.02 0.00", "Te 1.70 2.88 1.77", "Te 1.70 2.88 -1.77", "Te 0.00 6.09 1.79", "Te 0.00 6.09 -1.79", "Mo 5.24 1.03 0.00", "Mo 3.51 4.01 0.00", "Mo -3.48 -2.01 0.00", "Te -1.66 -2.92 1.77", "Te -1.66 -2.92 -1.77", "Mo -5.23 1.04 0.00", "Te -3.35 0.03 1.77", "Te -3.35 0.03 -1.77", "Mo -0.01 -1.60 0.00", "Te 1.65 -2.91 1.77", "Te 1.65 -2.91 -1.77"], "landing_from_above": ["V 0.00 0.12 1.53", "Mo -1.69 0.84 0.01", "Mo -3.51 4.03 0.00", "Te -1.71 2.93 1.79", "Te -1.72 2.94 -1.78", "Mo 3.53 -2.01 0.00", "Mo 1.69 0.85 0.02", "Te 3.49 0.00 1.82", "Te 3.50 -0.04 -1.86", "Mo 0.01 4.04 0.00", "Te 1.73 2.94 1.79", "Te 1.73 2.95 -1.79", "Te 0.01 6.10 1.79", "Te 0.01 6.11 -1.78", "Mo 5.27 1.01 -0.01", "Mo 3.52 4.04 0.00", "Mo -3.54 -2.01 0.00", "Te -1.72 -2.93 1.81", "Te -1.72 -2.93 -1.79", "Mo -5.28 1.02 -0.02", "Te -3.50 0.00 1.82", "Te -3.50 -0.03 -1.86", "Mo -0.02 -1.74 0.05", "Te 1.71 -2.93 1.80", "Te 1.71 -2.92 -1.78"], "top_of_the_path": ["V -0.32 0.84 1.72", "Mo -1.50 0.52 -0.25", "Mo -3.53 4.05 0.03", "Te -1.74 3.16 1.96", "Te -1.69 2.91 -1.72", "Mo 3.49 -2.01 0.00", "Mo 1.61 0.91 0.03", "Te 3.45 0.01 1.80", "Te 3.45 -0.01 -1.82", "Mo 0.03 4.08 0.07", "Te 1.71 2.96 1.88", "Te 1.72 2.97 -1.75", "Te 0.02 6.16 1.83", "Te 0.01 6.10 -1.76", "Mo 5.27 1.02 0.00", "Mo 3.52 4.01 0.04", "Mo -3.52 -2.05 -0.05", "Te -1.72 -2.97 1.77", "Te -1.71 -2.98 -1.83", "Mo -5.22 1.03 -0.02", "Te -3.30 0.01 1.69", "Te -3.55 -0.06 -1.94", "Mo -0.13 -1.70 -0.02", "Te 1.65 -2.90 1.76", "Te 1.65 -2.91 -1.77"]}, "run_times": ["relaxation with r²SCAN+rVV10 in our DFT code (3 atoms): 9 s on 8 vCPUs (AMD EPYC).", "starting structures, relaxed by the learned potential PET-MAD-S 1.6 (61 atoms): 36 s on 4 vCPUs (AMD EPYC).", "r²SCAN+rVV10 relaxations in our DFT code, with searches for lower electronic states, 31 runs (61 to 62 atoms): 117 to 3,196 s each on 16 vCPUs (AMD EPYC, AMD EPYC 9755, Intel Xeon, Intel Xeon 6975P-C).", "a search for resting places and paths, by the learned potential PET-MAD-S 1.6 (62 atoms): 1,867 s on 8 vCPUs (AMD EPYC).", "r²SCAN+rVV10 climbing elastic band in our DFT code, with a search for lower electronic states at its top, 10 runs (62 atoms): 1,797 to 5,817 s each on 16 vCPUs (AMD EPYC, Intel Xeon).", "single points in our DFT code, with searches for lower electronic states, by r²SCAN+rVV10, rev-vdW-DF2, RPBE, 6 runs (1 to 62 atoms): 73 to 2,860 s each on 16 vCPUs (AMD EPYC, AMD EPYC 9755, Intel Xeon 6975P-C).", "HSE06+rVV10 single point in our DFT code, started from r²SCAN+rVV10's, with searches for lower electronic states, 2 runs (62 atoms): 105 to 108 s each on one H100.", "single points in our DFT code, with searches for lower electronic states, by r²SCAN+rVV10 (61 atoms): 488 s on 16 vCPUs (Intel Xeon).", "HSE06+rVV10 single point in our DFT code, started from r²SCAN+rVV10's, with searches for lower electronic states, 2 runs (1 to 61 atoms): 24 to 58 s each on one H200.", "r²SCAN+rVV10 relaxation of the solid metal in our DFT code (1 atoms): 11 s on 8 vCPUs (AMD EPYC)."]}